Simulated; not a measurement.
{"formula": "BaMoO4", "space_group": "I4_1/a", "property": "relaxed structure and ground state", "method": {"name": "r²SCAN", "program": "VASP 6.6.1", "in_general": "The crystal is relaxed with density functional theory in VASP, a plane-wave PAW code, using r²SCAN, a meta-GGA functional, with spin. DFT starts from a learned potential's guess (PET-MAD or PET-OMat) where that lies near the starting structure, and from the starting structure too where the guess goes far. A few collinear magnetic orders are tried wherever a moment survives, and the relaxation keeps the starting symmetry unless such an order lowers it. All this is at 0 K, for perfectly ordered crystals, without zero-point energy, spin–orbit coupling, a Hubbard U or long-range dispersion forces. VASP gives the energies, forces and stresses, and our own optimiser moves the atoms and the cell, with the stress corrected for the finite cutoff."}, "values": {"volume_Å3_per_atom": 16.78, "density_g_per_cm3": 4.9, "formation_energy_eV_per_atom": -2.77, "cohesive_energy_eV_per_atom": 5.91, "band_gap_eV": 4.49, "least_direct_gap_eV": 4.49, "magnetic_order": "none"}, "structure": {"origin_choice": 2, "cell": {"a": 5.618, "c": 12.759}, "sites": [["Ba", "4a", 0, 0.25, 0.125], ["Mo", "4b", 0, 0.25, 0.625], ["O", "16f", 0.1211, 0.0178, 0.7026]], "relaxed_in": "r²SCAN", "starting_structure": "a measured one from the Crystallography Open Database", "before_relaxation": {"space_group": "I4_1/a", "origin_choice": 2, "cell": {"a": 5.585, "c": 12.829}, "sites": [["Ba", "4a", 0, 0.25, 0.125], ["Mo", "4b", 0, 0.25, 0.625], ["O", "16f", 0.1146, 0.0217, 0.7]]}}, "measured": ["Measured at 298 K: a = 5.585 Å and c = 12.829 Å (Nogueira et al., Journal of Applied Crystallography, 2013; COD 2300459). The relaxed volume is 0.6% larger. In the measured cell, the relaxed fractional coordinates put every atom within 0.06 Å of its measured place."], "notes_on_the_results": {"notes": ["Relaxed BaMoO₄: space group I4_1/a, 12 atoms in the primitive cell, 16.78 Å³ per atom, 4.90 g/cm³", "Neighbours: Ba has 8 O (4 at 2.75 and 4 at 2.79 Å) [BaO₈ triangular dodecahedron]. Mo has 4 O at 1.77 Å [MoO₄ tetrahedron]. O has 1 Mo at 1.77 Å and 2 Ba at 2.75 and 2.79 Å. The shortest Ba–Mo distance is 3.97 Å.", "Formation energy: −2.770 eV per atom, from bcc Ba (space group Im-3m), bcc Mo (space group Im-3m) and O₂ molecules.", "Cohesive energy: 5.91 eV per atom, from free atoms. The elements' own are Ba 2.03, Mo 5.61, O 2.81.", "Magnetism: no moments survive from a start with parallel spins.", "Band gap (r²SCAN): 4.49 eV, direct, at Γ."]}, "run_times": {"this_calculation": ["VASP, r²SCAN single point, 2 runs (12 atoms): 2.0 min (32 k-points, spin-polarised, light settings) and 3.0 min (128 k-points) on 4 vCPUs (AMD EPYC).", "The learned potential PET-OMat, finite-difference Hessian to precondition DFT's relaxation (12 atoms): 8 s on 4 vCPUs (AMD EPYC).", "VASP, r²SCAN relaxation (12 atoms, 32 k-points, 3 steps): 4.2 min on 4 vCPUs (AMD EPYC).", "VASP, r²SCAN single point with band energies (12 atoms, 4×4×4 k-mesh, bands at 47 k-points): 5.6 min on 4 vCPUs (AMD EPYC).", "Together these used 60 vCPU-minutes."]}}